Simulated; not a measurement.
{"formula": "La2YScS6", "space_group": "P2_1/c", "property": "infrared spectrum", "method": {"name": "r²SCAN, from the harmonic vibrations at Γ and the Born charges", "program": "dft", "known_error": "In our tests of r²SCAN on 200 measured infrared and Raman lines of 41 crystals, half of the frequencies were within 1.6% and nine in ten within 7%, soft ones worst, but no intensity was compared with a measurement."}, "notes": ["By symmetry, the optical modes are 12Ag + 12Bg, seen in Raman spectra alone; and 17Au + 16Bu, seen in infrared spectra alone.", "Only a few kinds of bond are examined in naming a mode's motion, so it may also stretch others.", "The lines are at their harmonic, transverse frequencies. Stability away from Γ wasn't calculated. Intensities are areas, averaged over directions and for a mole of the formula as it's written. A relative one has the largest as 100, and is null where symmetry forbids the line. Brackets give the direction of the field that is absorbed. Only the main shares of the kinetic energy are given.", "The remaining notes are on the crystal's structure and ground state.", "The gap in r²SCAN is typically 20 to 30% too narrow, by our tests."], "structure": {"cell": {"a": 6.696, "b": 7.32, "c": 11.844, "beta": 123.84}, "sites": [["La", "4e", 0.2849, 0.0918, 0.7512], ["Y", "2a", 0, 0, 0], ["Sc", "2d", 0.5, 0, 0.5], ["S", "4e", 0.1272, 0.0435, 0.2576], ["S", "4e", 0.2519, 0.6831, 0.0639], ["S", "4e", 0.3914, 0.1943, 0.0655]], "relaxed_in": "r²SCAN", "starting_structure": "a calculated one from the Alexandria database"}, "values": {"infrared_active_lines": 33, "strongest_line_cm-1": 213, "its_intensity_km_per_mol": 983, "total_intensity_km_per_mol": 6810, "highest_polar_longitudinal_frequency_cm-1": 372, "lines": [{"frequency_cm-1": 44, "symmetry": "Au (∥ b)", "relative_intensity": 0, "raman_active": false, "kinetic_energy": "La 52%, S 32%"}, {"frequency_cm-1": 72, "symmetry": "Bg", "relative_intensity": null, "raman_active": true, "kinetic_energy": "La 84%, S 16%"}, {"frequency_cm-1": 76, "symmetry": "Au (∥ b)", "relative_intensity": 0, "raman_active": false, "kinetic_energy": "La 69%, Y 16%"}, {"frequency_cm-1": 76, "symmetry": "Ag", "relative_intensity": null, "raman_active": true, "kinetic_energy": "La 90%"}, {"frequency_cm-1": 77, "symmetry": "Bg", "relative_intensity": null, "raman_active": true, "kinetic_energy": "La 71%, S 29%"}, {"frequency_cm-1": 79, "symmetry": "Bu (⊥ b)", "relative_intensity": 1, "raman_active": false, "kinetic_energy": "La 58%, S 22%, Y 17%"}, {"frequency_cm-1": 83, "symmetry": "Ag", "relative_intensity": null, "raman_active": true, "kinetic_energy": "La 93%"}, {"frequency_cm-1": 91, "symmetry": "Bu (⊥ b)", "relative_intensity": 2, "raman_active": false, "kinetic_energy": "Y 50%, S 23%, Sc 21%"}, {"frequency_cm-1": 98, "symmetry": "Ag", "relative_intensity": null, "raman_active": true, "kinetic_energy": "La 84%, S 16%"}, {"frequency_cm-1": 99, "symmetry": "Au (∥ b)", "relative_intensity": 0, "raman_active": false, "kinetic_energy": "La 38%, Y 35%, S 15%"}, {"frequency_cm-1": 99, "symmetry": "Bu (⊥ b)", "relative_intensity": 26, "raman_active": false, "kinetic_energy": "S 42%, La 37%"}, {"frequency_cm-1": 108, "symmetry": "Bu (⊥ b)", "relative_intensity": 24, "raman_active": false, "kinetic_energy": "La 53%, S 23%, Y 16%"}, {"frequency_cm-1": 113, "symmetry": "Au (∥ b)", "relative_intensity": 0, "raman_active": false, "kinetic_energy": "Y 44%, S 21%, La 21%"}, {"frequency_cm-1": 119, "symmetry": "Bg", "relative_intensity": null, "raman_active": true, "kinetic_energy": "La 87%"}, {"frequency_cm-1": 123, "symmetry": "Au (∥ b)", "relative_intensity": 1, "raman_active": false, "kinetic_energy": "Y 43%, La 20%, S 19%"}, {"frequency_cm-1": 132, "symmetry": "Au (∥ b)", "relative_intensity": 0, "raman_active": false, "kinetic_energy": "S 73%"}, {"frequency_cm-1": 142, "symmetry": "Au (∥ b)", "relative_intensity": 33, "raman_active": false, "kinetic_energy": "S 68%, Sc 17%"}, {"frequency_cm-1": 146, "symmetry": "Ag", "relative_intensity": null, "raman_active": true, "kinetic_energy": "S 85%"}, {"frequency_cm-1": 147, "symmetry": "Bu (⊥ b)", "relative_intensity": 58, "raman_active": false, "kinetic_energy": "S 59%, Y 34%"}, {"frequency_cm-1": 152, "symmetry": "Bg", "relative_intensity": null, "raman_active": true, "kinetic_energy": "S 79%, La 21%"}, {"frequency_cm-1": 157, "symmetry": "Bu (⊥ b)", "relative_intensity": 35, "raman_active": false, "kinetic_energy": "S 48%, Y 30%, Sc 15%"}, {"frequency_cm-1": 157, "symmetry": "Ag", "relative_intensity": null, "raman_active": true, "kinetic_energy": "S 94%"}, {"frequency_cm-1": 162, "symmetry": "Au (∥ b)", "relative_intensity": 8, "raman_active": false, "kinetic_energy": "S 91%"}, {"frequency_cm-1": 163, "symmetry": "Bu (⊥ b)", "relative_intensity": 9, "raman_active": false, "kinetic_energy": "S 84%"}, {"frequency_cm-1": 163, "symmetry": "Bg", "relative_intensity": null, "raman_active": true, "kinetic_energy": "S 91%"}, {"frequency_cm-1": 169, "symmetry": "Ag", "relative_intensity": null, "raman_active": true, "kinetic_energy": "S 97%"}, {"frequency_cm-1": 177, "symmetry": "Bg", "relative_intensity": null, "raman_active": true, "kinetic_energy": "S 91%"}, {"frequency_cm-1": 181, "symmetry": "Au (∥ b)", "relative_intensity": 8, "raman_active": false, "kinetic_energy": "S 61%, Y 24%"}, {"frequency_cm-1": 187, "symmetry": "Bu (⊥ b)", "relative_intensity": 20, "raman_active": false, "kinetic_energy": "S 50%, Sc 20%, La 15%"}, {"frequency_cm-1": 193, "symmetry": "Bu (⊥ b)", "relative_intensity": 15, "raman_active": false, "kinetic_energy": "S 59%, Sc 18%"}, {"frequency_cm-1": 197, "symmetry": "Au (∥ b)", "relative_intensity": 19, "raman_active": false, "kinetic_energy": "S 52%, Sc 21%"}, {"frequency_cm-1": 206, "symmetry": "Bg", "relative_intensity": null, "raman_active": true, "kinetic_energy": "S 90%"}, {"frequency_cm-1": 213, "symmetry": "Au (∥ b)", "relative_intensity": 100, "raman_active": false, "kinetic_energy": "S 58%, Sc 28%"}, {"frequency_cm-1": 224, "symmetry": "Ag", "relative_intensity": null, "raman_active": true, "kinetic_energy": "S 97%"}, {"frequency_cm-1": 230, "symmetry": "Bu (⊥ b)", "relative_intensity": 35, "raman_active": false, "kinetic_energy": "Sc 46%, S 33%, Y 20%", "motion": "stretches Sc–S"}, {"frequency_cm-1": 231, "symmetry": "Ag", "relative_intensity": null, "raman_active": true, "kinetic_energy": "S 98%"}, {"frequency_cm-1": 234, "symmetry": "Au (∥ b)", "relative_intensity": 5, "raman_active": false, "kinetic_energy": "Sc 43%, S 30%, Y 24%"}, {"frequency_cm-1": 237, "symmetry": "Bu (⊥ b)", "relative_intensity": 58, "raman_active": false, "kinetic_energy": "Sc 40%, S 39%, Y 16%"}, {"frequency_cm-1": 243, "symmetry": "Ag", "relative_intensity": null, "raman_active": true, "kinetic_energy": "S 96%"}, {"frequency_cm-1": 245, "symmetry": "Bg", "relative_intensity": null, "raman_active": true, "kinetic_energy": "S 96%"}, {"frequency_cm-1": 255, "symmetry": "Bu (⊥ b)", "relative_intensity": 3, "raman_active": false, "kinetic_energy": "S 34%, Sc 33%, Y 27%", "motion": "stretches Y–S"}, {"frequency_cm-1": 260, "symmetry": "Au (∥ b)", "relative_intensity": 12, "raman_active": false, "kinetic_energy": "S 50%, Sc 29%, Y 16%"}, {"frequency_cm-1": 269, "symmetry": "Bu (⊥ b)", "relative_intensity": 14, "raman_active": false, "kinetic_energy": "S 93%"}, {"frequency_cm-1": 269, "symmetry": "Ag", "relative_intensity": null, "raman_active": true, "kinetic_energy": "S 100%", "motion": "stretches Y–S and Sc–S"}, {"frequency_cm-1": 272, "symmetry": "Bg", "relative_intensity": null, "raman_active": true, "kinetic_energy": "S 99%", "motion": "stretches Y–S and Sc–S"}, {"frequency_cm-1": 275, "symmetry": "Bg", "relative_intensity": null, "raman_active": true, "kinetic_energy": "S 99%"}, {"frequency_cm-1": 276, "symmetry": "Au (∥ b)", "relative_intensity": 2, "raman_active": false, "kinetic_energy": "S 76%, Y 23%", "motion": "stretches Y–S"}, {"frequency_cm-1": 279, "symmetry": "Ag", "relative_intensity": null, "raman_active": true, "kinetic_energy": "S 100%", "motion": "stretches Y–S and Sc–S"}, {"frequency_cm-1": 281, "symmetry": "Bu (⊥ b)", "relative_intensity": 8, "raman_active": false, "kinetic_energy": "S 80%", "motion": "stretches Sc–S and Y–S"}, {"frequency_cm-1": 285, "symmetry": "Au (∥ b)", "relative_intensity": 52, "raman_active": false, "kinetic_energy": "S 86%", "motion": "stretches Sc–S and Y–S"}, {"frequency_cm-1": 293, "symmetry": "Bu (⊥ b)", "relative_intensity": 72, "raman_active": false, "kinetic_energy": "S 79%, Sc 16%", "motion": "stretches Sc–S and Y–S"}, {"frequency_cm-1": 293, "symmetry": "Au (∥ b)", "relative_intensity": 12, "raman_active": false, "kinetic_energy": "S 75%, Sc 22%", "motion": "stretches Sc–S and Y–S"}, {"frequency_cm-1": 298, "symmetry": "Au (∥ b)", "relative_intensity": 9, "raman_active": false, "kinetic_energy": "Sc 49%, S 49%", "motion": "stretches Sc–S"}, {"frequency_cm-1": 301, "symmetry": "Bu (⊥ b)", "relative_intensity": 47, "raman_active": false, "kinetic_energy": "S 68%, Sc 29%", "motion": "stretches Sc–S"}, {"frequency_cm-1": 325, "symmetry": "Bg", "relative_intensity": null, "raman_active": true, "kinetic_energy": "S 97%", "motion": "stretches Y–S and Sc–S"}, {"frequency_cm-1": 338, "symmetry": "Bg", "relative_intensity": null, "raman_active": true, "kinetic_energy": "S 100%", "motion": "stretches Y–S and Sc–S"}, {"frequency_cm-1": 348, "symmetry": "Ag", "relative_intensity": null, "raman_active": true, "kinetic_energy": "S 100%", "motion": "stretches Y–S and Sc–S"}]}, "ground_state": {"method": "r²SCAN", "program": "dft", "energy_above_hull_meV_per_atom": 12, "magnetic_order": "none"}, "notes_on_the_results": {"notes": ["The Born charges, as means over directions and each element's atoms, are 4.19 for La, 4.08 for Y, 4.11 for Sc and −2.76 for S. A line's dipole needn't follow from the mean Born charges, since their principal values run from −3.64 to −1.82 for S."]}, "run_times": {"this_property": ["r²SCAN DFPT Γ-point phonons, permittivity and Born charges with their ground state (20 atoms, 36 k-points, further k-points of its own for the field's response): 53 s on 16 vCPUs (AMD EPYC)."]}}